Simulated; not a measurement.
{"formula": "Sc3MnGa3Ge2", "space_group": "P-62m", "property": "magnetic moments under pressure", "method": {"name": "r²SCAN, from cells of slightly less and more volume with the shape and atoms relaxed, at 0 K", "program": "dft", "known_error": "In our tests of r²SCAN on three strongly magnetic metals, the net moment's fall with pressure was within 12% of the measured one in two of them, but three times too small in YFe₂, and in 29 crystals whose d ln m/d ln V was 1 or more, another meta-GGA found no magnetic order in half, and typically differed by a factor of two in the rest."}, "notes": ["The remaining notes are on the crystal's structure and ground state.", "r²SCAN can give a metal moments that are too large, or that the real one lacks, and can choose the wrong order."], "structure": {"cell": {"a": 6.739, "c": 3.965}, "sites": [["Sc", "3f", 0.4153, 0, 0], ["Mn", "1a", 0, 0, 0], ["Ga", "3g", 0.7585, 0, 0.5], ["Ge", "2d", "1/3", "2/3", 0.5]], "relaxed_in": "r²SCAN", "starting_structure": "a calculated one from the Alexandria database"}, "values": {"log_moment_slope_with_log_volume": 1.05, "hydrostatic_bulk_modulus_GPa": 94.1}, "ground_state": {"method": "r²SCAN", "program": "dft", "energy_above_hull_meV_per_atom": 25, "magnetic_order": "antiferromagnetic"}, "notes_on_the_results": {"notes": ["With 2% less and more volume (steps of 0.02 in ln V), and the shape and atoms relaxed, in the same magnetic order, the pressure changes by +1.97 and −1.80 GPa, which is a bulk modulus of 94.1 GPa. Each 1% of volume changes a by 0.36% and c by 0.27%.", "The integral of the spin density's size, which is 0.45 μB per atom, changes by −2.11% when squeezed and by +2.08% when stretched, so d ln m/d ln V is 1.05."]}, "run_times": {"this_property": ["r²SCAN relaxation in a fixed cell, 5 runs (18 atoms, 448 k-points, spin-polarised): from 22 s (1 step) to 2.5 min (3 steps) on 16 vCPUs, summing to 6.8 min."]}}